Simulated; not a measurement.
{"formula": "EuFe2Br8", "space_group": "C2/m", "property": "magnetic ordering temperature, exchange couplings and magnons", "method": {"name": "r²SCAN+U (U = 5.4 eV on Eu and 2.5 eV on Fe) linear response, with a classical Monte Carlo", "program": "The DFT code and UppASD 6.0.2", "known_error": "It gave 0.5 to 2.9 times the measured one, and came within a quarter for none."}, "notes": ["These values belong to the calculated collinear order, which may well not be the real one, and another order would have others.", "The spins are turned slightly, with all the electrons free to relax, and the energy is mapped on E = −Σ J e·e over pairs of unit vectors, so a positive J favours parallel spins.", "The magnons are from linear spin-wave theory without anisotropy.", "The Curie–Weiss temperature is much rougher than an ordering temperature, and can have the wrong sign where couplings compete.", "A coupling's neighbours are the number of such pairs that an atom of its first site has, on average.", "With a U the couplings and magnons may still be too strong. Classical spins order too low, which can hide that in the temperature.", "An element's sites are numbered as they come in the structure.", "The remaining notes are on the crystal's structure and ground state.", "r²SCAN can make the volume of a compound of divalent Eu 5% too small.", "Going by its formulas, the lowest mixture of competing phases holds more trivalent Eu than the crystal does. r²SCAN binds that ion too weakly, and so puts the crystal too low against that mixture, by up to about 30 meV per atom.", "r²SCAN puts europium's filled 4f states too high, so the real gap may be much wider than r²SCAN's.", "r²SCAN+U+rVV10 can choose the wrong magnetic order, or give one to a crystal that really has none."], "caution": "The crystal's structure or ground state is in some doubt; see the notes after the results.", "structure": {"cell": {"a": 13.908, "b": 7.91, "c": 6.65, "beta": 95.82}, "sites": [["Eu", "2a", 0, 0, 0], ["Fe", "4i", 0.1825, 0, 0.6336], ["Br", "4i", 0.1809, 0, 0.2742], ["Br", "4i", 0.342, 0, 0.7682], ["Br", "8j", 0.094, 0.2387, 0.7386]], "relaxed_in": "r²SCAN+U+rVV10 (U = 2.5 eV on Fe)", "starting_structure": "a guess, made by putting other elements into another crystal's structure, and relaxing or resizing it with learned potentials"}, "values": {"neel_temperature_K": 50, "mean_field_temperature_K": 89, "curie_weiss_temperature_K": -97, "model_keeps_the_order": true, "magnon_bandwidth_meV": 9.3, "fastest_magnon_speed_km_per_s": 3.6, "slowest_magnon_speed_km_per_s": 2.3, "mean_spins_with_what_they_induce_μB": {"Eu": 6.94, "Fe": 4.95}, "chief_couplings": [{"pair": "Eu–Fe", "distance_Å": 3.69, "neighbours": 2, "spins": "opposed", "J_meV": -10.7}, {"pair": "Eu–Fe", "distance_Å": 4.69, "neighbours": 2, "spins": "opposed", "J_meV": -1.9}, {"pair": "Fe–Fe", "distance_Å": 4.8, "neighbours": 2, "spins": "opposed", "J_meV": -1.0}, {"pair": "Fe–Fe", "distance_Å": 6.41, "neighbours": 2, "spins": "opposed", "J_meV": -3.3}, {"pair": "Fe–Fe", "distance_Å": 6.65, "neighbours": 2, "spins": "parallel", "J_meV": 0.6}, {"pair": "Fe–Fe", "distance_Å": 7.39, "neighbours": 1, "spins": "parallel", "J_meV": -1.3}, {"pair": "Fe–Fe", "distance_Å": 8.0, "neighbours": 4, "spins": "opposed", "J_meV": -0.9}]}, "ground_state": {"method": "r²SCAN+U+rVV10", "program": "dft", "energy_above_hull_meV_per_atom": 74, "magnetic_order": "antiferromagnetic", "kind_of_order_is_decided_in_this_method": null}, "notes_on_the_results": {"notes": ["Europium's couplings are weak, so they can be sensitive to the PAW data, to the U, and to the orbitals on which that acts, which here are orthogonalised pseudo-atomic ones.", "In this calculation it is an insulator. The moments on Br1 (0.20 μB), Br2 (0.30 μB) and Br3 (0.21 μB) count as induced, and not as spins. Induced moments are by Hirshfeld's partitioning.", "All of one atom's couplings add up to: Eu +24.7, Fe +22.2 meV. In such a sum each counts as positive where it favours this order. The model fades them out between 7 and 14 Å, and each sum is of the faded ones, though the chief couplings are given whole. In the model, parallel spins lie 25 meV per spin above this order, with the structure held.", "In the model this order is stable against every small turn, so no spiral, canting or other order lies lower.", "The response is on a k-mesh of 30 points, with a smearing of 0.05 eV.", "With the same couplings, quantum spins that all had one S would have mean-field and Curie–Weiss temperatures (S + 1)/S times as large as these classical ones. But the model's moments differ in size, and if the real spins do too, no such factor holds.", "The remaining notes are on the crystal's structure and ground state.", "Whether the kind of order is decided isn't given, since it didn't pass our checks.", "The crystal's relaxation moved far from the starting structure."]}, "run_times": {"this_property": ["r²SCAN+U single point (22 atoms, 24 k-points, spin-polarised, light settings): 17 s on 16 vCPUs (Intel Xeon).", "r²SCAN+U single point with exchange couplings (22 atoms, 30 k-points, spin-polarised): 13 min on 8 vCPUs (Intel Xeon).", "UppASD, classical Heisenberg Monte Carlo temperature scan with the model's ground state and spin waves (6 spins and 280 couplings per cell, supercells of some thousands of spins): 91 s on 2 vCPUs (Intel Xeon).", "Together these used 1.9 vCPU-hours."]}}